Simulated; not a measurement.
{"formula": "Zn4SeS3", "space_group": "P-43m", "property": "a dopant's or impurity's charge states, levels and formation energy", "of": {"defect": "O on S's site"}, "series": ["Guests on S's site in Zn4SeS3 (P-43m)", "O on S's site in different crystals"], "results": {"r²SCAN": {"method": {"name": "r²SCAN supercell at one k-point, searched from several starting structures in PBEsol, corrected for its size, and set against HSE06's band edges, with the energies of the states that are stable or nearly so from a larger supercell of 96 atoms", "program": "VASP 6.6.1 for the supercells and the alignment of the band edges, and our DFT code for the host's permittivities, gap in HSE06 and competing phases, with our own scripts for the search, the relaxations and the size correction", "known_error": "As it's run here, against 16 measured levels of s and p elements on a site (12 in Si or Ge), this method was 0.09 eV off on average, or 7% of the gap (34% at worst), where guessing mid-gap is 31% off. That passed our mark. It gave no value for 2 more. The tests of the method as it's run here weren't blind: the calculation, and our rules for which values count, were refined after results on those cases had been seen, though nothing was fitted to them. Formation energies were checked only for 8 interstitial 3d metals in Si, and were 0.43 eV (16%) from measured ones on average, and mostly too low.", "formation_energies": "They are VASP's, all raised by 0.10 eV, which is our DFT code's difference from it on single points at a charge of 0, each with its own elements. That is because VASP's PAW files here are lighter."}, "values": {"host_band_gap_in_HSE06_eV": 3.03, "stable_charges": [0], "transition_levels": [], "formation_energy_with_fermi_level_at_valence_band_top_eV": {"0": 0.81, "-1": 4.27, "-2": 7.38}, "formation_energy_with_fermi_level_in_mid_gap_eV": 0.81, "growth_for_these_energies": {"favours_the_defect": "most", "chemical_potentials_from_elements_at_0_K_eV": {"O": -1.85, "S": -0.54}, "in_equilibrium_with": ["the phases into which the crystal would decompose, in its place", "solid ZnS from the Materials Project", "solid ZnO from the Materials Project"]}}, "bader_charges": {"method": "Bader's partition of r²SCAN's density in our DFT code, on VASP's structures and spins, in units of e. They are usually much smaller than formal charges.", "by_the_cell's_charge": {"0": {"guest": -1.26, "atom_that_it_replaces": -0.97, "nearest_neighbours": [{"element": "Zn", "count": 4, "mean_charge": 1.02, "in_the_perfect_crystal": 0.93}]}}}, "second_code": {"method": "Our DFT code repeated the stable states in r²SCAN as single points on VASP's structures and spins, with its own PAW files and its own energies of the elements. It then searched each for a lower electronic state, with the spin free and the atoms held. The structures, the band edges, any change in a larger supercell and any hydrogen-like estimate are taken from the first calculation, so those aren't checked.", "formation_energy_from_the_elements_in_mid_gap": {"VASP_eV": -0.61, "dft_eV": -0.5, "difference_as_percent": 17.1}, "search_by_charge": {"0": "It found no state more than 0.05 eV lower."}}}, "HSE06": {"method": {"name": "HSE06 supercell at one k-point, with the atoms relaxed from where r²SCAN left them after a search in PBEsol, and corrected for its size, with r²SCAN's changes of energy in a larger supercell of 96 atoms", "program": "Our DFT code, after the semilocal runs in VASP 6.6.1, with our own scripts for the search, the relaxations and the size correction", "known_error": "As it's run here, against 18 measured levels of s and p elements on a site (13 in Si or Ge), this method was 0.08 eV off on average, or 9% of the gap (36% at worst), and mostly too high, where guessing mid-gap is 32% off. That passed our mark. The tests of the method as it's run here weren't blind: the calculation, and our rules for which values count, were refined after results on those cases had been seen, though nothing was fitted to them."}, "values": {"host_band_gap_eV": 3.03, "stable_charges": [0], "transition_levels": []}}, "DD-RSH-CAM": {"method": {"name": "DD-RSH-CAM supercell at one k-point, with the atoms relaxed from where r²SCAN left them after a search in PBEsol, and corrected for its size, with r²SCAN's changes of energy in a larger supercell of 96 atoms", "program": "Our DFT code, after the semilocal runs in VASP 6.6.1, with our own scripts for the search, the relaxations and the size correction", "known_error": "As it's run here, against 16 measured levels of s and p elements on a site (13 in Si or Ge), this method was 0.10 eV off on average, or 10% of the gap (42% at worst), and mostly too high, where guessing mid-gap is 31% off. That passed our mark. It gave no value for 2 more. The tests of the method as it's run here weren't blind: the calculation, and our rules for which values count, were refined after results on those cases had been seen, though nothing was fitted to them."}, "values": {"host_band_gap_eV": 3.71, "stable_charges": [0], "transition_levels": []}}}, "agreement": "The functionals r²SCAN, HSE06 and DD-RSH-CAM agree that this defect stays neutral, with no donor or acceptor level. These results aren't independent: the hybrids start from r²SCAN's structures and spins, or from each other's, and try no other charge, and r²SCAN takes HSE06's band edges.", "formation_energy_from_the_elements_in_mid_gap": {"about": "The guest comes from its element at 0 K, and any atom that it replaces returns to its own, so no compound limits their chemical potentials. The Fermi level is in the middle of HSE06's gap, and each method has its own lowest charge there. The elements have r²SCAN's structures and magnetic orders in each method, but for weak moments and moves worth under 0.05 eV, and any change that r²SCAN found in a larger supercell is added in each. Unless it's noted otherwise, the r²SCAN and rev-vdW-DF2 values are VASP's, shifted by our DFT code's difference from it on single points in r²SCAN. The HSE06 value comes from the same code and supercells as its levels, with no dispersion forces. The rev-vdW-DF2 value comes from single points in VASP on r²SCAN's structures and spins, at each charge within 0.5 eV of the lowest in r²SCAN. HSE06's and rev-vdW-DF2's formation energies haven't been checked against measurements.", "r²SCAN": {"program": "VASP, shifted towards our DFT code", "charge": 0, "energy_eV": -0.5}, "HSE06": {"program": "our DFT code", "charge": 0, "energy_eV": -0.46, "by_charge_with_fermi_level_at_valence_band_top_eV": {"0": -0.46}}, "rev-vdW-DF2": {"program": "VASP, shifted towards our DFT code", "charge": 0, "energy_eV": -0.79}, "agreement": {"on_the_sign": "they agree", "spread_eV": 0.33, "spread_as_percent_of_the_mean_size": 57}}, "explaining_quantities": {"about": "These are for the first supercell, and the charges that came out stable, except those whose energy is only an estimate. Each functional relaxes from the last one's structure, and stops once it's predicted to gain under 8 meV more (16 in r²SCAN, after its first step), so distances may be a few hundredths of an Å off its own minimum, or still the last one's. One k-point can split bonds that should be equal, by as much as 6% for a soft centre in a narrow gap, and so a splitting of that size doesn't show a real distortion. A guest's move off its site may be false too. Orbitals are Kohn–Sham ones at the supercell's one k-point, which misses the band edges, and count from that functional's own valence-band top with no correction for the cell's charge, so they aren't transition levels. The nearest atoms needn't all be bonded.", "host_band_edges_on_r²SCAN's_structure_with_the_mean_potentials_aligned": {"r²SCAN": {"valence_band_top_eV": 0.0, "conduction_band_bottom_eV": 2.4}, "HSE06": {"valence_band_top_eV": -0.42, "conduction_band_bottom_eV": 2.62}}, "host_static_permittivity_in_r²SCAN_principal_values": [8.8, 8.8, 8.8], "r²SCAN": {"moments_and_shares": "within VASP's atomic spheres", "nearest_atoms_of_the_replaced_atom_Å": {"Zn": [2.34, 2.34, 2.34, 2.34]}, "by_charge": {"0": {"no_atom_moved_in_this_functional": true, "nearest_atoms_Å": {"Zn": [2.06, 2.06, 2.06, 2.07]}, "guest_off_its_site_Å": 0.0, "largest_move_of_a_host_atom_Å": 0.28, "the_cell's_moment_μB": 0, "highest_filled_orbital": {"eV": -0.46, "percent_on_the_guest": 0}, "lowest_empty_orbital": {"eV": 2.93, "percent_on_the_guest": 8}}}}, "HSE06": {"moments_and_shares": "Hirshfeld's and Voronoi's, in our DFT code", "nearest_atoms_of_the_replaced_atom_Å": {"Zn": [2.34, 2.34, 2.35, 2.35]}, "by_charge": {"0": {"no_atom_moved_in_this_functional": true, "nearest_atoms_Å": {"Zn": [2.06, 2.07, 2.07, 2.07]}, "guest_off_its_site_Å": 0.0, "largest_move_of_a_host_atom_Å": 0.28, "the_cell's_moment_μB": 0, "highest_filled_orbital": {"eV": -0.47, "percent_on_the_guest": 0}, "lowest_empty_orbital": {"eV": 3.67, "percent_on_the_guest": 11}}}}, "DD-RSH-CAM": {"moments_and_shares": "Hirshfeld's and Voronoi's, in our DFT code", "nearest_atoms_of_the_replaced_atom_Å": {"Zn": [2.35, 2.35, 2.35, 2.35]}, "by_charge": {"0": {"nearest_atoms_Å": {"Zn": [2.03, 2.03, 2.03, 2.03]}, "guest_off_its_site_Å": 0.0, "largest_move_of_a_host_atom_Å": 0.32, "the_cell's_moment_μB": 0, "highest_filled_orbital": {"eV": -0.43, "percent_on_the_guest": 0}, "lowest_empty_orbital": {"eV": 4.33, "percent_on_the_guest": 11}}}}}, "structure": {"host": {"relaxed_in": "r²SCAN", "relaxed_by": "our DFT code", "cell": {"a": 5.459}, "sites": [["Zn", "4e", 0.2564, 0.2564, 0.2564], ["Se", "1a", 0, 0, 0], ["S", "3c", 0, 0.5, 0.5]], "starting_structure": "an ordered model of a disordered alloy, made by putting other elements into a structure from the Materials Project or the Crystallography Open Database and relaxing it with the learned potential PET-OMat"}, "defect_in_r²SCAN": {"supercell_vectors_Å": [[-5.459, -5.459, 5.459], [-5.459, 5.459, 5.459], [-5.459, 0.0, -10.918]], "the_16_nearest_atoms_from_the_guest_by_charge_Å": {"0": [["Zn", 1.23, 1.17, 1.17], ["Zn", -1.23, 1.17, -1.17], ["Zn", 1.24, -1.16, -1.17], ["Zn", -1.24, -1.17, 1.17], ["Se", -0.01, -2.67, 2.67], ["S", 2.67, 2.67, -0.01], ["Se", 0.0, -2.67, -2.67], ["S", 2.67, 0.0, 2.67], ["S", -2.68, 2.67, 0.01], ["S", -2.68, 0.0, -2.67], ["S", 2.67, -2.68, 0.0], ["Se", -0.01, 2.68, -2.68], ["S", -2.68, -2.68, 0.01], ["Se", 0.0, 2.68, 2.68], ["S", 2.68, 0.0, -2.69], ["S", -2.68, 0.0, 2.69]]}}}, "notes": {"on all the methods": ["Charges from +2 to −2 were calculated, in a supercell of 48 atoms whose images lie 9.5 Å apart. There, at one mean-value k-point, away from Γ, VASP relaxed 49 defect structures with PBEsol, and then, with r²SCAN, the best at each charge that the defect held. A relaxation stops, often at its first step in the second functional, once it is predicted to gain under 4 meV more in the first or 8 meV in the second (16 after its first step), and that gain is counted. One that runs out of steps may have up to 50 meV left. The size correction (after Kumagai and Oba) uses a static permittivity of 8.8. Of the structures in PBEsol, 28 began from random distortions, at charges of 0, −1 and −2. Where PBEsol left other forms near the best there, the lowest few were relaxed in r²SCAN too. Last, three in PBEsol began from the best structure of a nearby charge. That stage found no clearly lower state that is counted.", "An electron that might trap itself beside it wasn't sought.", "Only the nearest neighbours are listed, so longer bonds may be left out.", "Every value leaves out spin–orbit coupling, which in r²SCAN narrows the host's gap by 0.05 eV (2%).", "The host was relaxed with its symmetry kept. On a coarser k-mesh that both codes took, VASP's gap with the supercell's PAW files differs from our DFT code's in HSE06 by −0.020 eV (−0.7%), and in DD-RSH-CAM by −0.018 eV (−0.5%).", "DD-RSH-CAM's share of exact exchange comes from the electronic permittivity in r²SCAN, and wasn't made self-consistent. Fitted to the screening in the random-phase approximation on r²SCAN's bands, its inverse range is 1.28 Å⁻¹.", "The search can still miss a lower structure. In 91 settled defects of a random sample, twelve further random starting structures at each charge that they held lowered the least energy at some Fermi level by over 0.1 eV in 11, in r²SCAN's first supercell. The median of those falls was 0.4 eV (17% of the gap), and the largest 1.9 eV. Counting unstable charges too, 27 of 424 states fell by over 0.1 eV. This record's values include no such further random structures.", "To scale any error here, 0.1 eV is 3.3% of this crystal's gap in HSE06. The tests and other runs of ours that the methods' notes cite mostly used earlier builds of the programs."], "on r²SCAN": ["Aligned by the mean electrostatic potential, HSE06's valence-band top lies 0.42 eV below r²SCAN's, and its conduction-band bottom 0.21 eV above r²SCAN's, whose gap is 2.40 eV with the supercell's settings. Unless it is said below, a deep level stays put while those edges move, so its depth changes by that edge's shift.", "With r²SCAN, VASP also relaxed the states that are stable or nearly so in a larger supercell, of 96 atoms whose images lie 13.4 Å apart, and corrected them likewise. That changed their energies by 0.00 eV at 0. The results include those changes, while the structures are the first cell's. Any other charge takes the change of the nearest one that was repeated. Counting from the valence-band top, the first cell alone gave no level in the gap.", "The defect is neutral at every Fermi level, with no level in the gap. No negative state was found to be stable in the gap (though the crossing (0/−1) lies only 0.42 eV inside the conduction band).", "At a charge of 0, it has 4 Zn at 2.07 Å, where S had 4 Zn at 2.34 Å.", "At a charge of −2 it or the atoms near it can rearrange, but the best such structure that was found misses being stable by 0.50 eV where it comes nearest: it has 3 Zn at 1.88 to 1.99 Å, where S had 4 Zn at 2.34 Å (of which 1 Zn is now 3.10 Å away), and lies 0.9 Å off the site, and one Zn atom has moved 1.0 Å towards the defect's site.", "These energies put the crystal 8 meV per atom above its competing phases of other formulas, which is within the functional's error, so it is taken as level with them, which narrows the chemical potentials' range or fixes them.", "With the Fermi level at the valence-band top, the formation energy is 2.13 eV at a charge of +2. By these runs that charge is never stable, and in a larger cell the defect may not keep it.", "O₂ is taken as no richer than at 1000 K and 1 bar, and all else is at 0 K.", "HSE06 often makes so wide a gap too narrow, by a few tenths of an eV or, in the widest, by over 2 eV, so levels may lie further from one edge or both than is given, and one just inside the true gap may be missed. The edges' error also passes into the formation energies of charged states, and of those with a shallow or localised carrier.", "The chemical potentials rest on energies at 0 K in r²SCAN, by our DFT code, of the elements, the host and any competing phases, each relaxed within its symmetry and searched for lower magnetic states in small cells. Those phases were picked from lists of known and predicted crystals by earlier calculations and learned potentials' estimates, so one may have been missed. Unmeasured cells that seem to be only the host with a little of the guest weren't counted.", "The formation energy depends only on the difference between the two chemical potentials, and other pairs may give the same."], "on HSE06": ["Our DFT code then relaxed the perfect cell and four of the defect's structures in HSE06, on the same lattice. The perfect cell's atoms moved by up to 0.01 Å, which gained 0.00 eV, and the defect's structures were given the same moves beforehand. The valence-band top and the gap of 3.03 eV are HSE06's by our DFT code for the crystal's own cell, whose atoms were relaxed likewise, but on a k-mesh and with its symmetry kept. That hardly changed the gap.", "At each structure's end our DFT code searched for a lower electronic state, with the net spin free. The atoms were held in that search, so it can miss a state that is lower only once they have moved. For the states that count it found none more than 0.03 eV lower.", "With r²SCAN, VASP also relaxed the states that are stable or nearly so in a larger supercell, of 96 atoms whose images lie 13.4 Å apart, and corrected them likewise. That changed their energies by 0.00 eV at 0. HSE06 wasn't run in that cell, and its energies at those charges are given the same changes. Any other charge takes the change of the nearest one that was repeated.", "The defect is neutral at every Fermi level, with no level found in the gap. No positive state was found to be stable in the gap. No negative state was found to be stable in the gap.", "Counting from the valence-band top, the study from r²SCAN's energies, in the same gap, has no level in the gap.", "At a charge of 0, it has 4 Zn at 2.07 Å, where S had 4 Zn at 2.35 Å.", "At a charge of −2 it can rearrange, but the best such structure that was found misses being stable by 0.74 eV where it comes nearest: it has 3 Zn at 1.87 to 1.99 Å, where S had 4 Zn at 2.35 Å (of which 1 Zn is now 3.12 Å away), and lies 0.9 Å off the site, and one Zn atom has moved 1.0 Å towards the defect's site.", "The defect's own relaxation in HSE06 gained 0.03 eV at +2, 0.00 eV at 0, 0.01 eV at −1 and 0.02 eV at −2.", "HSE06 often makes so wide a gap too narrow, by a few tenths of an eV or, in the widest, by over 2 eV, so levels may lie further from one edge or both than is given, and one just inside the true gap may be missed."], "on DD-RSH-CAM": ["Our DFT code then relaxed the perfect cell and four of the defect's structures in DD-RSH-CAM, on the same lattice. The perfect cell's atoms moved by up to 0.01 Å, which gained 0.00 eV, and the defect's structures were given the same moves beforehand. The valence-band top and the gap of 3.71 eV are DD-RSH-CAM's by our DFT code for the crystal's own cell, whose atoms were relaxed likewise, but on a k-mesh and with its symmetry kept. That widened the gap by 0.01 eV. DD-RSH-CAM's share of exact exchange falls from 100% at short range to 18% at long range, which is the inverse of the crystal's electronic permittivity, and is half way between at 0.4 Å.", "At each structure's end our DFT code searched for a lower electronic state, with the net spin free. The atoms were held in that search, so it can miss a state that is lower only once they have moved. For the states that count it found none more than 0.03 eV lower.", "With r²SCAN, VASP also relaxed the states that are stable or nearly so in a larger supercell, of 96 atoms whose images lie 13.4 Å apart, and corrected them likewise. That changed their energies by 0.00 eV at 0. DD-RSH-CAM wasn't run in that cell, and its energies at those charges are given the same changes. Any other charge takes the change of the nearest one that was repeated.", "The defect is neutral at every Fermi level, with no level found in the gap. No positive state was found to be stable in the gap (though the crossing (+2/0) lies only 0.33 eV inside the valence band). No negative state was found to be stable in the gap (though the crossing (0/−1) lies only 0.33 eV inside the conduction band).", "Counting from the valence-band top, the study from r²SCAN's energies, in HSE06's gap of 3.0 eV, has no level in the gap.", "At a charge of 0, it has 4 Zn at 2.03 Å, where S had 4 Zn at 2.35 Å.", "At a charge of −2 it can rearrange, but the best such structure that was found misses being stable by 0.48 eV where it comes nearest: it has 3 Zn at 1.86 to 1.97 Å, where S had 4 Zn at 2.35 Å (of which 1 Zn is now 3.09 Å away), and lies 0.9 Å off the site, and one Zn atom has moved 1.0 Å towards the defect's site.", "The defect's own relaxation in DD-RSH-CAM gained 0.07 eV at +2, 0.03 eV at 0, 0.04 eV at −1 and 0.05 eV at −2."]}, "run_times": ["HSE06 single point, with a search for lower states, in our DFT code (48 atoms): 503 s on 8 vCPUs (Intel Xeon).", "HSE06 relaxation, with a search for lower states, in our DFT code, 5 runs (48 atoms): 136 to 990 s each on 8 vCPUs (AMD EPYC, Intel Xeon).", "HSE06 band edges of the host in our DFT code, 2 runs (8 atoms): 14 to 27 s each on 16 vCPUs (AMD EPYC, Intel Xeon).", "HSE06 relaxation of the host's own cell in our DFT code (8 atoms): 12 s on 8 vCPUs (AMD EPYC).", "DD-RSH-CAM single point, with a search for lower states, in our DFT code (48 atoms): 513 s on 8 vCPUs (Intel Xeon).", "DD-RSH-CAM relaxation, with a search for lower states, in our DFT code, 5 runs (48 atoms): 238 to 1,167 s each on 8 vCPUs (AMD EPYC, Intel Xeon).", "DD-RSH-CAM band edges of the host in our DFT code, 2 runs (8 atoms): 21 to 25 s each on 16 vCPUs (AMD EPYC).", "DD-RSH-CAM relaxation of the host's own cell in our DFT code (8 atoms): 11 s on 8 vCPUs (AMD EPYC).", "HSE06 single point of a reference in our DFT code, 2 runs (2 to 32 atoms): 10 to 114 s each on 8 vCPUs (AMD EPYC).", "r²SCAN single point, with a search for lower states, in our DFT code, 2 runs (48 atoms): 59 s each on 8 vCPUs (Intel Xeon).", "r²SCAN single point of a reference in our DFT code, 2 runs (2 to 32 atoms): 9 to 12 s each on 8 vCPUs (AMD EPYC)."]}